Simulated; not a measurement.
{"formula": "InAl7N8", "space_group": "Cm", "property": "a dopant's or impurity's charge states, levels and formation energy", "of": {"defect": "Ce on Al's site", "site": ["Al", "2a", 0.0872, 0, 0.6678]}, "series": ["Guests on Al's site in InAl7N8 (Cm)", "Ce on Al's site in different crystals"], "results": {"r²SCAN": {"method": {"name": "r²SCAN supercell at one k-point, searched from several starting structures in PBEsol, corrected for its size, and set against HSE06's band edges, with the energies of the states that are stable or nearly so from a larger supercell of 128 atoms", "program": "VASP 6.6.1 for the supercells and the alignment of the band edges, and our DFT code for the host's permittivities, gap in HSE06 and competing phases, with our own scripts for the search, the relaxations and the size correction", "known_error": "Levels of a 4f shell weren't checked against measurement. In r²SCAN, Eu's lay 1.1 and 2.9 eV nearer the valence band, in two crystals, than an empirical model of spectra puts them. Formation energies were checked only for 8 interstitial 3d metals in Si, and were 0.43 eV (16%) from measured ones on average, and mostly too low.", "formation_energies": "They are VASP's, all lowered by 0.04 eV, which is our DFT code's difference from it on single points at a charge of +1, each with its own elements. That is because VASP's PAW files here are lighter."}, "values": {"host_band_gap_in_HSE06_eV": 4.53, "stable_charges": [1, 0], "transition_levels": [{"charges": "+1/0", "above_valence_band_eV": 2.6, "below_conduction_band_eV": 1.93}], "formation_energy_with_fermi_level_at_valence_band_top_eV": {"+1": -0.02, "0": 2.58, "-1": 7.52}, "formation_energy_with_fermi_level_in_mid_gap_eV": 2.24, "growth_for_these_energies": {"chemical_potentials_from_elements_at_0_K_eV": {"Ce": -3.43, "Al": -3.06}, "in_equilibrium_with": ["the phases into which the crystal would decompose, in its place", "elemental In", "solid InN from the Materials Project", "solid Ce₃N₄ (structure by analogy)", "solid AlN from the Materials Project"]}, "unpaired_electrons": {"+1": 0, "0": 1}, "capture_of_a_carrier": {"charge_before": 0, "captures": "hole", "zero_phonon_line_eV": 2.6, "relaxation_energy_eV": 0.61, "mean_phonon_energy_meV": 78, "huang_rhys_factor": 7.8, "classical_barrier_to_nonradiative_capture_eV": 1.64, "emission_peak_if_radiative_eV": 1.99, "emission_width_at_300_K_eV": 0.54}}, "bader_charges": {"method": "Bader's partition of r²SCAN's density in our DFT code, on VASP's structures and spins, in units of e. They are usually much smaller than formal charges.", "by_the_cell's_charge": {"+1": {"guest": 2.04, "atom_that_it_replaces": 2.49, "nearest_neighbours": [{"element": "N", "count": 4, "mean_charge": -2.16, "in_the_perfect_crystal": -2.44}]}, "0": {"guest": 1.79, "atom_that_it_replaces": 2.49, "nearest_neighbours": [{"element": "N", "count": 4, "mean_charge": -2.27, "in_the_perfect_crystal": -2.44}]}}}, "second_code": {"method": "Our DFT code repeated the stable states in r²SCAN as single points on VASP's structures and spins, with its own PAW files and its own energies of the elements. It then searched each for a lower electronic state, with the spin free and the atoms held. The structures, the band edges, any change in a larger supercell and any hydrogen-like estimate are taken from the first calculation, so those aren't checked.", "levels_above_valence_band": {"(+1/0)": {"VASP_eV": 2.6, "dft_eV": 2.61, "difference_as_percent_of_the_gap": 0.1}}, "formation_energy_from_the_elements_in_mid_gap": {"VASP_eV": 1.92, "dft_eV": 1.88, "difference_as_percent": -2.1}, "search_by_charge": {"+1": "It found no state more than 0.05 eV lower.", "0": "It found a state 0.07 eV below its first run, with the same spin, and that is the one compared with VASP's, which may be in either."}}, "g0w0": {"method": "Our DFT code ran G₀W₀ from r²SCAN, without spin–orbit coupling, on the host's own cell, with a k-mesh of 3×3×3, and on the defect's closed shells, with the supercell's 64 sites and one k-point. A closed shell's quasiparticle gives the level with the atoms held, and our own code corrects that for the cell's size, taking its charge as a point. VASP's energy of the relaxation that follows is added where an electron leaves, and subtracted where one arrives. A level that takes several electrons at once is the mean of its steps. These levels weren't converged in the cell's size or checked against measurements, and a d or f level can depend strongly on the functional from which G₀W₀ starts.", "host's_gap_eV": 5.17, "levels": {"(+1/0)": {"r²SCAN's_level_as_percent_of_HSE06's_gap": 57, "doubt": "Our DFT code warned of this quasiparticle, or it mixes several of r²SCAN's orbitals.", "G₀W₀'s_level_above_its_valence_band_eV": 2.5, "as_percent_of_its_gap": 48, "steps": [{"from_charge": 1, "to_charge": 0, "G₀W₀'s_level_with_the_atoms_held_eV": 3.01, "r²SCAN's_relaxation_energy_eV": 0.56, "change_in_a_larger_supercell_eV": 0.05}]}}}}, "HSE06": {"method": {"name": "HSE06 supercell at one k-point, with the atoms relaxed from where r²SCAN left them after a search in PBEsol, and corrected for its size, with r²SCAN's changes of energy in a larger supercell of 128 atoms", "program": "Our DFT code, after the semilocal runs in VASP 6.6.1, with our own scripts for the search, the relaxations and the size correction", "known_error": "Levels of a 4f shell weren't checked against measurement. In r²SCAN, Eu's lay 1.1 and 2.9 eV nearer the valence band, in two crystals, than an empirical model of spectra puts them."}, "values": {"host_band_gap_eV": 4.54, "stable_charges": [1, 0], "transition_levels": [{"charges": "+1/0", "above_valence_band_eV": 2.25, "below_conduction_band_eV": 2.29}], "capture_of_a_carrier": {"charge_before": 1, "captures": "electron", "zero_phonon_line_eV": 2.29, "relaxation_energy_eV": 0.73, "mean_phonon_energy_meV": 81, "huang_rhys_factor": 9.0, "classical_barrier_to_nonradiative_capture_eV": 0.82, "emission_peak_if_radiative_eV": 1.55, "emission_width_at_300_K_eV": 0.6}}}, "DD-RSH-CAM": {"method": {"name": "DD-RSH-CAM supercell at one k-point, with the atoms relaxed from where r²SCAN left them after a search in PBEsol, and corrected for its size, with r²SCAN's changes of energy in a larger supercell of 128 atoms", "program": "Our DFT code, after the semilocal runs in VASP 6.6.1, with our own scripts for the search, the relaxations and the size correction", "known_error": "Levels of a 4f shell weren't checked against measurement. In r²SCAN, Eu's lay 1.1 and 2.9 eV nearer the valence band, in two crystals, than an empirical model of spectra puts them."}, "values": {"host_band_gap_eV": 5.22, "stable_charges": [1, 0], "transition_levels": [{"charges": "+1/0", "above_valence_band_eV": 2.85, "below_conduction_band_eV": 2.37}], "capture_of_a_carrier": {"charge_before": 0, "captures": "hole", "zero_phonon_line_eV": 2.85, "relaxation_energy_eV": 0.88, "mean_phonon_energy_meV": 79, "huang_rhys_factor": 11.2, "classical_barrier_to_nonradiative_capture_eV": 1.1, "emission_peak_if_radiative_eV": 1.97, "emission_width_at_300_K_eV": 0.65}}}}, "agreement": "The functionals r²SCAN, HSE06 and DD-RSH-CAM agree that this defect can turn positive (a donor level), and that it is stable at a charge of +1 and 0. A level counts here however deep it is, and needn't dope the crystal. The one level that can be compared is (+1/0): r²SCAN, HSE06 and DD-RSH-CAM put it 57%, 50% and 55% of the way up their gaps, and differ by 7% of the gap. These results aren't independent: the hybrids start from r²SCAN's structures and spins, or from each other's, and try no other charge, and r²SCAN takes HSE06's band edges.", "formation_energy_from_the_elements_in_mid_gap": {"about": "The guest comes from its element at 0 K, and any atom that it replaces returns to its own, so no compound limits their chemical potentials. The Fermi level is in the middle of HSE06's gap, and each method has its own lowest charge there. The elements have r²SCAN's structures and magnetic orders in each method, but for weak moments and moves worth under 0.05 eV, and any change that r²SCAN found in a larger supercell is added in each. Unless it's noted otherwise, the r²SCAN and rev-vdW-DF2 values are VASP's, shifted by our DFT code's difference from it on single points in r²SCAN. The HSE06 value comes from the same code and supercells as its levels, with no dispersion forces. The rev-vdW-DF2 value comes from single points in VASP on r²SCAN's structures and spins, at each charge within 0.5 eV of the lowest in r²SCAN. HSE06's and rev-vdW-DF2's formation energies haven't been checked against measurements. The charge in mid-gap is +1 in r²SCAN, 0 in HSE06, +1 in rev-vdW-DF2. HSE06's value rests on elemental Ce, and a hybrid is poorly suited to a metal with partly filled d bands.", "r²SCAN": {"program": "VASP, shifted towards our DFT code", "charge": 1, "energy_eV": 1.88}, "HSE06": {"program": "our DFT code", "charge": 0, "energy_eV": 1.37, "by_charge_with_fermi_level_at_valence_band_top_eV": {"+1": -0.88, "0": 1.37}}, "rev-vdW-DF2": {"program": "VASP, shifted towards our DFT code", "charge": 1, "energy_eV": 2.19}, "agreement": {"on_the_sign": "they agree", "spread_eV": 0.82, "spread_as_percent_of_the_mean_size": 45}}, "explaining_quantities": {"about": "These are for the first supercell, and the charges that came out stable, except those whose energy is only an estimate. Each functional relaxes from the last one's structure, and stops once it's predicted to gain under 8 meV more (16 in r²SCAN, after its first step), so distances may be a few hundredths of an Å off its own minimum, or still the last one's. One k-point can split bonds that should be equal, by as much as 6% for a soft centre in a narrow gap, and so a splitting of that size doesn't show a real distortion. A guest's move off its site may be false too. Orbitals are Kohn–Sham ones at the supercell's one k-point, which misses the band edges, and count from that functional's own valence-band top with no correction for the cell's charge, so they aren't transition levels. The nearest atoms needn't all be bonded.", "host_band_edges_on_r²SCAN's_structure_with_the_mean_potentials_aligned": {"r²SCAN": {"valence_band_top_eV": 0.0, "conduction_band_bottom_eV": 3.81}, "HSE06": {"valence_band_top_eV": -0.63, "conduction_band_bottom_eV": 3.9}}, "host_static_permittivity_in_r²SCAN_principal_values": [8.3, 8.3, 9.5], "r²SCAN": {"moments_and_shares": "within VASP's atomic spheres", "nearest_atoms_of_the_replaced_atom_Å": {"N": [1.89, 1.92, 1.92, 1.92]}, "by_charge": {"+1": {"nearest_atoms_Å": {"N": [2.17, 2.2, 2.2, 2.25]}, "guest_off_its_site_Å": 0.06, "largest_move_of_a_host_atom_Å": 0.31, "the_cell's_moment_μB": 0, "highest_filled_orbital": {"eV": -0.18, "percent_on_the_guest": 4}, "lowest_empty_orbital": {"eV": 1.62, "percent_on_the_guest": 99}}, "0": {"nearest_atoms_Å": {"N": [2.25, 2.27, 2.27, 2.33]}, "guest_off_its_site_Å": 0.04, "largest_move_of_a_host_atom_Å": 0.39, "the_cell's_moment_μB": 1, "moment_on_the_guest_μB": 0.94, "highest_filled_orbital": {"eV": 3.14, "percent_on_the_guest": 99}, "lowest_empty_orbital": {"eV": 3.91, "percent_on_the_guest": 86}}}}, "HSE06": {"moments_and_shares": "Hirshfeld's and Voronoi's, in our DFT code", "nearest_atoms_of_the_replaced_atom_Å": {"N": [1.89, 1.92, 1.92, 1.92]}, "by_charge": {"+1": {"nearest_atoms_Å": {"N": [2.15, 2.17, 2.17, 2.22]}, "guest_off_its_site_Å": 0.05, "largest_move_of_a_host_atom_Å": 0.28, "the_cell's_moment_μB": 0, "highest_filled_orbital": {"eV": -0.21, "percent_on_the_guest": 1}, "lowest_empty_orbital": {"eV": 3.2, "percent_on_the_guest": 82}}, "0": {"nearest_atoms_Å": {"N": [2.25, 2.26, 2.26, 2.31]}, "guest_off_its_site_Å": 0.05, "largest_move_of_a_host_atom_Å": 0.39, "the_cell's_moment_μB": 1, "moment_on_the_guest_μB": 0.97, "highest_filled_orbital": {"eV": 2.13, "percent_on_the_guest": 93}, "lowest_empty_orbital": {"eV": 5.32, "percent_on_the_guest": 15}}}}, "DD-RSH-CAM": {"moments_and_shares": "Hirshfeld's and Voronoi's, in our DFT code", "nearest_atoms_of_the_replaced_atom_Å": {"N": [1.89, 1.92, 1.92, 1.92]}, "by_charge": {"+1": {"nearest_atoms_Å": {"N": [2.14, 2.17, 2.17, 2.21]}, "guest_off_its_site_Å": 0.05, "largest_move_of_a_host_atom_Å": 0.28, "the_cell's_moment_μB": 0, "highest_filled_orbital": {"eV": -0.22, "percent_on_the_guest": 0}, "lowest_empty_orbital": {"eV": 5.07, "percent_on_the_guest": 67}}, "0": {"nearest_atoms_Å": {"N": [2.26, 2.28, 2.28, 2.32]}, "guest_off_its_site_Å": 0.04, "largest_move_of_a_host_atom_Å": 0.4, "the_cell's_moment_μB": 1, "moment_on_the_guest_μB": 0.99, "highest_filled_orbital": {"eV": 0.84, "percent_on_the_guest": 89}, "lowest_empty_orbital": {"eV": 6.16, "percent_on_the_guest": 5}}}}}, "structure": {"host": {"relaxed_in": "r²SCAN", "relaxed_by": "our DFT code", "cell": {"a": 10.17, "b": 6.315, "c": 7.464, "beta": 132.77}, "sites": [["In", "2a", 0, 0, 0], ["Al", "2a", 0.0872, 0, 0.6678], ["Al", "2a", 0.5008, 0, 0.0076], ["Al", "2a", 0.5767, 0, 0.6676], ["Al", "4b", 0.2497, 0.2528, 0.5039], ["Al", "4b", 0.3373, 0.2498, 0.1753], ["N", "2a", 0.2086, 0, 0.0022], ["N", "2a", 0.277, 0, 0.6695], ["N", "2a", 0.6919, 0, 0.0059], ["N", "2a", 0.7506, 0, 0.6437], ["N", "4b", 0.0273, 0.2674, 0.1858], ["N", "4b", 0.439, 0.2528, 0.5054]], "starting_structure": "an ordered model of a disordered alloy, made by putting other elements into a structure from the Materials Project or the Crystallography Open Database and relaxing it with the learned potential PET-OMat"}, "defect_in_r²SCAN": {"supercell_vectors_Å": [[-5.07, 6.315, 5.478], [5.07, 6.315, -5.478], [-5.1, 6.315, -5.481]], "the_16_nearest_atoms_from_the_guest_by_charge_Å": {"+1": [["N", -0.5, 0.0, 2.11], ["N", -0.75, 1.8, -1.0], ["N", -0.75, -1.81, -1.0], ["N", 2.25, 0.0, 0.07], ["N", -3.16, 0.0, -0.12], ["Al", -0.01, 1.65, -2.74], ["Al", -0.01, -1.65, -2.74], ["Al", 2.63, 1.63, -0.88], ["Al", 2.63, -1.63, -0.88], ["In", -2.61, 0.0, 1.9], ["Al", -2.63, -1.63, -0.91], ["Al", -2.63, 1.63, -0.91], ["Al", -0.07, 3.24, 0.02], ["Al", -0.07, -3.25, 0.02], ["Al", 2.63, 0.0, 1.95], ["Al", 0.01, 1.61, 2.9]], "0": [["N", -0.56, 0.0, 2.18], ["N", -0.82, -1.85, -1.03], ["N", -0.82, 1.85, -1.03], ["N", 2.33, 0.0, 0.08], ["Al", -0.05, -1.66, -2.72], ["Al", -0.05, 1.66, -2.72], ["Al", 2.61, 1.62, -0.87], ["Al", 2.61, -1.62, -0.87], ["Al", -0.11, -3.23, 0.01], ["Al", -0.11, 3.23, 0.01], ["In", -2.63, 0.0, 1.89], ["N", -3.24, 0.0, -0.12], ["Al", -2.66, -1.63, -0.91], ["Al", -2.66, 1.63, -0.91], ["Al", 2.62, 0.0, 1.95], ["Al", -0.03, 1.6, 2.91]]}}}, "notes": {"on all the methods": ["Charges from +1 to −3 were calculated, in a supercell of 64 atoms whose images lie 9.8 Å apart. There, at one mean-value k-point, away from Γ, VASP relaxed 103 defect structures with PBEsol, and then, with r²SCAN, the best at each charge that the defect held. A relaxation stops, often at its first step in the second functional, once it is predicted to gain under 4 meV more in the first or 8 meV in the second (16 after its first step), and that gain is counted. One that runs out of steps may have up to 50 meV left. The size correction (after Kumagai and Oba) uses a static permittivity of 8.3 to 9.5 by axis. Of the structures in PBEsol, 12 began from random distortions on the reported site, at charges of +1, 0 and −1. Where PBEsol left other forms near the best there, the lowest few were relaxed in r²SCAN too. That stage found no clearly lower state that is counted. Each of three sites of Al had its own search through the charges. The numbers here are for the site Al1, on which the defect costs least in r²SCAN, to within 0.05 eV, at a charge of 0. Of the five sites that Al has, only three were calculated.", "The levels on the other sites are only for information, and are from r²SCAN's energies in the first supercell, counted from HSE06's valence-band top. On Al5 it costs 0.02 eV less in mid-gap, and has (+1/0) at 2.68 eV. On Al4 it costs 0.36 eV more in mid-gap, and has (+1/0) at 2.75 eV.", "Only the nearest neighbours are listed, so longer bonds may be left out.", "An element's sites are numbered in the order in which the structure lists them.", "Every value leaves out spin–orbit coupling, which in r²SCAN hardly changes the host's gap.", "The host was relaxed with its symmetry kept. On a coarser k-mesh that both codes took, VASP's gap with the supercell's PAW files differs from our DFT code's in HSE06 by −0.011 eV (−0.2%), and in DD-RSH-CAM by −0.041 eV (−0.8%). The conduction-band bottom is set by our DFT code's gap, so depths below it from VASP's cells would change by as much against VASP's own.", "DD-RSH-CAM's share of exact exchange comes from the electronic permittivity in r²SCAN, and wasn't made self-consistent. Fitted to the screening in the random-phase approximation on r²SCAN's bands, its inverse range is 1.43 Å⁻¹.", "The search can still miss a lower structure. In 91 settled defects of a random sample, twelve further random starting structures at each charge that they held lowered the least energy at some Fermi level by over 0.1 eV in 11, in r²SCAN's first supercell. The median of those falls was 0.4 eV (17% of the gap), and the largest 1.9 eV. Counting unstable charges too, 27 of 424 states fell by over 0.1 eV. This record's values include no such further random structures.", "To scale any error here, 0.1 eV is 2.2% of this crystal's gap in HSE06. The tests and other runs of ours that the methods' notes cite mostly used earlier builds of the programs."], "on r²SCAN": ["Aligned by the mean electrostatic potential, HSE06's valence-band top lies 0.63 eV below r²SCAN's, and its conduction-band bottom 0.09 eV above r²SCAN's, whose gap is 3.81 eV with the supercell's settings. Unless it is said below, a deep level stays put while those edges move, so its depth changes by that edge's shift.", "With r²SCAN, VASP also relaxed the states that are stable or nearly so in a larger supercell, of 128 atoms whose images lie 12.0 Å apart, and corrected them likewise. That changed their energies by +0.03 eV at +1 and +0.09 eV at 0. The results include those changes, while the structures and the relaxation that follows a capture are the first cell's. Any other charge takes the change of the nearest one that was repeated. Counting from the valence-band top, the first cell alone gave (+1/0) at 2.55 eV.", "No negative state was found to be stable in the gap (though the crossing (0/−1) lies only 0.41 eV inside the conduction band).", "At a charge of +1, it has 4 N at 2.17 to 2.25 Å, where Al had 4 N at 1.89 to 1.92 Å. At a charge of 0, with one unpaired electron and 96% of the atoms' spin on one Ce, it has 4 N at 2.25 to 2.33 Å, where Al had 4 N at 1.89 to 1.92 Å.", "By these energies the crystal can't form from N₂ at 1000 K and 1 bar (−1.03 eV for N), so, of the growths that its competing phases allow, the one that needs the least of that gas is taken, whether or not it is the best. These energies put the crystal 45 meV per atom above its competing phases of other formulas, so it is taken as level with them, which narrows the chemical potentials' range or fixes them.", "At a charge of 0 the defect can capture a hole from the valence-band top, which frees 2.60 eV. The atoms then move, by 0.9 amu^½ Å in mass-weighted distance, and give 0.61 eV to phonons, so the emission peaks at 1.99 eV. Of that relaxation, 0.22 eV is the correction for the cell's size, mostly for the ions' polarisation beyond it. The motion and its forces are only those within the cell. By the forces that set off that motion, the phonons' mean energy is 78 meV, and so the Huang–Rhys factor is 7.8. That makes the band 0.51 eV wide at half its height in the cold, and 0.54 eV at 300 K. The two states' parabolas cross 1.6 eV up, which is the classical barrier to capture without light. Any error in HSE06's gap passes into these energies. Stiff modes rule the phonons' mean energy, so the Huang–Rhys factor is a lower bound. This isn't the light of a transition within Ce's own d or f shells, which wasn't calculated. In our tests of an earlier version of this method in GaN, emission peaks were 0.15 to 0.9 eV too low, or 4 to 26% of its gap.", "Where Ce has a partly filled d or f shell, its levels are less sure, since r²SCAN misplaces such a shell. Spin–orbit coupling is left out, though it is strong in the f shell of Ce.", "With the Fermi level at the valence-band top, the formation energy is 13.03 eV at a charge of −2 and 19.03 eV at −3. By these runs those charges are never stable, and in a larger cell the defect may not keep them.", "With the Fermi level less than 0.02 eV above the valence-band top its energy is below zero, so it would form until it had pushed the Fermi level back.", "The supercell's shape and volume were held, and the strain around this Ce reaches its images, so the formation energies may be too high or too low.", "HSE06 often makes so wide a gap too narrow, by a few tenths of an eV or, in the widest, by over 2 eV, so levels may lie further from one edge or both than is given, and one just inside the true gap may be missed. The edges' error also passes into the formation energies of charged states, and of those with a shallow or localised carrier.", "The chemical potentials rest on energies at 0 K in r²SCAN, by our DFT code, of the elements, the host and any competing phases, each relaxed within its symmetry and searched for lower magnetic states in small cells. Those phases were picked from lists of known and predicted crystals by earlier calculations and learned potentials' estimates, so one may have been missed. Unmeasured cells that seem to be only the host with a little of the guest weren't counted.", "The potentials depend on a compound of which our lists have no measured structure. If it isn't really so stable, the defect would usually cost less."], "on HSE06": ["Our DFT code then relaxed the perfect cell and six of the defect's structures in HSE06, on the same lattice. The perfect cell's atoms moved by up to 0.01 Å, which gained 0.01 eV, and the defect's structures were given the same moves beforehand. The valence-band top and the gap of 4.54 eV are HSE06's by our DFT code for the crystal's own cell, whose atoms were relaxed likewise, but on a k-mesh and with its symmetry kept. That widened the gap by 0.01 eV.", "At each structure's end our DFT code searched for a lower electronic state, with the net spin free. The atoms were held in that search, so it can miss a state that is lower only once they have moved. For the states that count it found none more than 0.03 eV lower.", "With r²SCAN, VASP also relaxed the states that are stable or nearly so in a larger supercell, of 128 atoms whose images lie 12.0 Å apart, and corrected them likewise. That changed their energies by +0.03 eV at +1 and +0.09 eV at 0. HSE06 wasn't run in that cell, and its energies at those charges are given the same changes. Any other charge takes the change of the nearest one that was repeated.", "As the Fermi level rises through the gap, the defect's charge goes from +1 to 0. (+1/0) lies 2.25 eV above the valence-band top and 2.29 eV below the conduction-band bottom. No negative state was found to be stable in the gap.", "Counting from the valence-band top, the study from r²SCAN's energies, in HSE06's gap of 4.53 eV on r²SCAN's structure, has (+1/0) at 2.60 eV.", "At a charge of +1, it has 4 N at 2.15 to 2.22 Å, where Al had 4 N at 1.89 to 1.92 Å. At a charge of 0, with one unpaired electron and 95% of the atoms' spin on one Ce, it has 4 N at 2.25 to 2.31 Å, where Al had 4 N at 1.89 to 1.92 Å.", "The defect's own relaxation in HSE06 gained 0.04 eV at +1, 0.01 eV at 0, 0.10 eV at −1, 0.03 eV at −2 and 0.07 eV at −3.", "At a charge of +1 the defect can capture an electron from the conduction-band bottom, which frees 2.29 eV. The atoms then move, by 1.1 amu^½ Å in mass-weighted distance, and give 0.73 eV to phonons, so the emission peaks at 1.55 eV. Of that relaxation, 0.23 eV is the correction for the cell's size, mostly for the ions' polarisation beyond it. The motion and its forces are only those within the cell. By the forces that set off that motion, the phonons' mean energy is 81 meV, and so the Huang–Rhys factor is 9.0. That makes the band 0.58 eV wide at half its height in the cold, and 0.60 eV at 300 K. The two states' parabolas cross 0.82 eV up, which is the classical barrier to capture without light. Any error in HSE06's gap passes into these energies. Stiff modes rule the phonons' mean energy, so the Huang–Rhys factor is a lower bound. This isn't the light of a transition within Ce's own d or f shells, which wasn't calculated. This hybrid's light, as it's calculated here, wasn't checked against measurement.", "Where Ce has a partly filled d or f shell, its levels are less sure, since its starting structures and spins come from semilocal functionals, and a hybrid too can misplace such a shell. Spin–orbit coupling is left out, though it is strong in the f shell of Ce.", "HSE06 often makes so wide a gap too narrow, by a few tenths of an eV or, in the widest, by over 2 eV, so levels may lie further from one edge or both than is given, and one just inside the true gap may be missed."], "on DD-RSH-CAM": ["Our DFT code then relaxed the perfect cell and seven of the defect's structures in DD-RSH-CAM, on the same lattice. The perfect cell's atoms moved by up to 0.01 Å, which gained 0.01 eV, and the defect's structures were given the same moves beforehand. The valence-band top and the gap of 5.22 eV are DD-RSH-CAM's by our DFT code for the crystal's own cell, whose atoms were relaxed likewise, but on a k-mesh and with its symmetry kept. That widened the gap by 0.01 eV. DD-RSH-CAM's share of exact exchange falls from 100% at short range to 22% at long range, which is the inverse of the crystal's electronic permittivity, and is half way between at 0.3 Å.", "At each structure's end our DFT code searched for a lower electronic state, with the net spin free. The atoms were held in that search, so it can miss a state that is lower only once they have moved. At a charge of −1 the state that counts is that search's, with two unpaired electrons, and lies 0.05 eV below the state with two unpaired electrons from which the search began, which is part of its gain on relaxing.", "With r²SCAN, VASP also relaxed the states that are stable or nearly so in a larger supercell, of 128 atoms whose images lie 12.0 Å apart, and corrected them likewise. That changed their energies by +0.03 eV at +1 and +0.09 eV at 0. DD-RSH-CAM wasn't run in that cell, and its energies at those charges are given the same changes. Any other charge takes the change of the nearest one that was repeated.", "As the Fermi level rises through the gap, the defect's charge goes from +1 to 0. (+1/0) lies 2.85 eV above the valence-band top and 2.37 eV below the conduction-band bottom. No negative state was found to be stable in the gap.", "Counting from the valence-band top, the study from r²SCAN's energies, in HSE06's gap of 4.5 eV, has (+1/0) at 2.60 eV. That puts (+1/0) 1.93 eV below HSE06's conduction-band bottom.", "At a charge of +1, it has 4 N at 2.14 to 2.21 Å, where Al had 4 N at 1.89 to 1.92 Å. At a charge of 0, with one unpaired electron and 97% of the atoms' spin on one Ce, it has 4 N at 2.26 to 2.32 Å, where Al had 4 N at 1.89 to 1.92 Å.", "The defect's own relaxation in DD-RSH-CAM gained 0.05 eV at +1, 0.01 eV at 0, 0.22 eV at −1, 0.07 eV at −2 and 0.07 eV at −3.", "At a charge of 0 the defect can capture a hole from the valence-band top, which frees 2.85 eV. The atoms then move, by 1.1 amu^½ Å in mass-weighted distance, and give 0.88 eV to phonons, so the emission peaks at 1.97 eV. Of that relaxation, 0.24 eV is the correction for the cell's size, mostly for the ions' polarisation beyond it. The motion and its forces are only those within the cell. By the forces that set off that motion, the phonons' mean energy is 79 meV, and so the Huang–Rhys factor is 11. That makes the band 0.62 eV wide at half its height in the cold, and 0.65 eV at 300 K. The two states' parabolas cross 1.1 eV up, which is the classical barrier to capture without light. Any error in DD-RSH-CAM's gap passes into these energies. Stiff modes rule the phonons' mean energy, so the Huang–Rhys factor is a lower bound. This isn't the light of a transition within Ce's own d or f shells, which wasn't calculated. This hybrid's light, as it's calculated here, wasn't checked against measurement.", "Where Ce has a partly filled d or f shell, its levels are less sure, since its starting structures and spins come from semilocal functionals, and a hybrid too can misplace such a shell. Spin–orbit coupling is left out, though it is strong in the f shell of Ce."]}, "run_times": ["HSE06 single point, with a search for lower states, in our DFT code, 2 runs (64 atoms): 89 to 358 s each on 8 vCPUs (AMD EPYC).", "HSE06 relaxation, with a search for lower states, in our DFT code, 7 runs (64 atoms): 68 to 2,198 s each on 8 vCPUs (AMD EPYC, Intel Xeon).", "HSE06 band edges of the host in our DFT code (16 atoms): 20 s on 16 vCPUs (AMD EPYC).", "HSE06 relaxation of the host's own cell in our DFT code (16 atoms): 82 s on 8 vCPUs (Intel Xeon).", "HSE06 band edges of the host in our DFT code (16 atoms): 69 s on 8 vCPUs (Intel Xeon).", "DD-RSH-CAM single point, with a search for lower states, in our DFT code, 2 runs (64 atoms): 135 to 201 s each on 8 vCPUs (AMD EPYC).", "DD-RSH-CAM relaxation, with a search for lower states, in our DFT code, 8 runs (64 atoms): 85 to 5,481 s each on 8 vCPUs (AMD EPYC, Intel Xeon).", "DD-RSH-CAM band edges of the host in our DFT code (16 atoms): 29 s on 16 vCPUs (AMD EPYC).", "DD-RSH-CAM relaxation of the host's own cell in our DFT code (16 atoms): 123 s on 8 vCPUs (Intel Xeon).", "DD-RSH-CAM band edges of the host in our DFT code (16 atoms): 55 s on 8 vCPUs (Intel Xeon).", "HSE06 single point of a reference in our DFT code, 2 runs (1 atoms): 12 to 41 s each on 8 vCPUs (AMD EPYC).", "r²SCAN single point, with a search for lower states, in our DFT code, 3 runs (64 atoms): 17 to 134 s each on 8 vCPUs (AMD EPYC, Intel Xeon).", "r²SCAN single point of a reference in our DFT code, 2 runs (1 atoms): 3 to 9 s each on 8 vCPUs (AMD EPYC).", "G₀W₀ of the host in our DFT code (16 atoms): 14 s on 16 vCPUs (AMD EPYC).", "G₀W₀ of a doped supercell in our DFT code (64 atoms): 36 s on 16 vCPUs (AMD EPYC)."]}